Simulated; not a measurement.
{"formula": "FeAl2Br8", "space_group": "C2/m", "property": "refractive index and optical absorption", "method": {"name": "r²SCAN+U+rVV10 by independent particles, moved to HSE06's gap, without excitons, local fields, phonons or spin–orbit coupling", "program": "dft", "known_error": "We have no test on magnets, and in our tests on 54 other crystals with direct gaps over 1.2 eV, it missed the refractive index measured below the gap by 3% on average."}, "notes": ["In a magnet one shift for all transitions is crude, and those within an ion's own shell, which colour many such crystals, are missing. Local fields would lower the index and the absorption most for light polarised perpendicular to its chains.", "The onsets share the error of HSE06's gap. In our tests on 44 magnetic insulators of 3d metals, HSE06 missed the measured gap, mostly an edge of absorption, by 0.7 eV on average, and was usually too wide.", "The remaining notes are on the crystal's structure and ground state.", "In our tests on five chlorides and bromides, the gap in r²SCAN with a U was up to 1.5 eV too narrow.", "r²SCAN+U+rVV10 can choose the wrong magnetic order, or give one to a crystal that really has none."], "caution": "The crystal's structure or ground state is in some doubt; see the notes after the results.", "structure": {"cell": {"a": 13.231, "b": 8.028, "c": 6.249, "beta": 93.05}, "sites": [["Fe", "2a", 0, 0, 0], ["Al", "4i", 0.1751, 0, 0.6261], ["Br", "4i", 0.1704, 0, 0.2521], ["Br", "4i", 0.3404, 0, 0.7363], ["Br", "8j", 0.0849, 0.2244, 0.7593]], "relaxed_in": "r²SCAN+U+rVV10 (U = 2.5 eV on Fe)", "starting_structure": "a calculated one from the Open Quantum Materials Database"}, "values": {"refractive_index_at_long_wavelengths": 1.83, "electronic_permittivity": 3.36, "refractive_index_at_589_nm": 1.87, "refractive_index_at_589_nm_by_polarisation": {"along b": 1.83, "at 22° from c": 1.89, "at 19° from a": 1.89}, "birefringence_at_long_wavelengths": 0.057, "birefringence_at_589_nm": 0.063, "abbe_number": 31, "onset_of_direct_absorption_at_1_per_μm_eV": 4.1, "onset_above_band_gap_eV": 0.11, "onset_of_direct_absorption_at_10_per_μm_eV": 4.81, "direct_absorption_at_589_nm_per_μm": 0, "efficiency_of_an_ideal_solar_cell_0.5_μm_thick_by_direct_absorption_percent": 0.0}, "ground_state": {"method": "r²SCAN+U+rVV10", "program": "dft", "energy_above_hull_meV_per_atom": 4, "magnetic_order": "antiferromagnetic"}, "notes_on_the_results": {"notes": ["Every transition is moved up by 0.77 eV, which makes the least direct gap 4.00 eV, as in HSE06. That is also its band gap, to within 0.02 eV.", "The transition across r²SCAN+U+rVV10's least direct gap is forbidden or nearly so: its Kane energy 2|p|²/m is under 0.01 eV. The first transition at that point whose mean Kane energy is 1 eV or more lies 1.53 eV higher.", "Some polarisation reaches 1 per μm at 4.09 eV, and at 4.24 eV all of them do, a spread of 0.15 eV. The first polarisation lies at 23° from a and the last along b, 90° apart.", "Up to 11 eV, the mean ε₂, smoothed by 0.1 eV, has peaks of 0.80 at 4.9 eV and 5.9 at 9.7 eV.", "The remaining notes are on the crystal's structure and ground state.", "The crystal's relaxation moved far from the starting structure."]}, "run_times": {"this_property": ["HSE06 single point with band energies (22 atoms, 12 k-points, bands at 6 k-points, spin-polarised): 76 s on 32 vCPUs (Intel Xeon).", "r²SCAN+U+rVV10 single point with independent-particle optics (22 atoms, 72 k-points, 204 bands, k·p interpolation between the k-points, spin-polarised): 5.1 min on 16 vCPUs (Intel Xeon).", "r²SCAN+U+rVV10 single point with independent-particle optics (22 atoms, 72 k-points, 1 k-point for the optics, 59 empty bands, spin-polarised): 68 s on 16 vCPUs (AMD EPYC).", "Together these used 2.3 vCPU-hours."]}}